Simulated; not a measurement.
{"formula": "Ba5Sn2P6", "space_group": "Pbam", "property": "Mössbauer parameters", "of": {"nucleus": "119Sn"}, "method": {"name": "r²SCAN+rVV10", "program": "dft", "known_error": "In our tests its isomer shifts missed 27 measured ones by 0.12 mm/s on average, and its splittings were typically a quarter off, and too large for tin(II)."}, "notes": ["The parameters are for atoms at rest. Velocities are for the γ ray of 23.87 keV. The splitting has the sign of eQVzz, for the excited level's tabulated quadrupole moment Q of −132 mb (Stone, IAEA, INDC(NDS)-0833, 2021).", "The isomer shift is against CaSnO₃ or SnO₂, from the density at the nucleus by a straight line that is fitted to the measured shifts of 27 sites. How well it ranks similar crystals hasn't been tested.", "Spin–orbit coupling is left out, which can move the gradients at and beside Sn. In our tests it moved some heavy elements' by next to nothing, and Bi's in Bi₂Se₃ by over half."], "caution": "The crystal's structure or ground state is in some doubt; see the notes after the results.", "structure": {"cell": {"a": 12.812, "b": 14.532, "c": 4.243}, "sites": [["Ba", "2a", 0, 0, 0], ["Ba", "4g", 0.1182, 0.2385, 0], ["Ba", "4g", 0.1241, 0.5707, 0], ["Sn", "4h", 0.2188, 0.8991, 0.5], ["P", "4g", 0.1426, 0.8128, 0], ["P", "4h", 0.085, 0.3971, 0.5], ["P", "4h", 0.1753, 0.0695, 0.5]], "relaxed_in": "r²SCAN+rVV10", "starting_structure": "a guess, made by putting other elements into another crystal's structure, and relaxing or resizing it with learned potentials"}, "values": {"sites": {"Sn": {"isomer_shift_mm_per_s": 1.59, "quadrupole_splitting_mm_per_s": 0.64, "Vzz_1e21_V_per_m2": -7.26, "asymmetry": 0.58, "Vzz_axis": "at 35° to its shortest bond (to P)"}}}, "ground_state": {"method": "r²SCAN+rVV10", "program": "dft", "energy_above_hull_meV_per_atom": 8, "magnetic_order": "none"}, "notes_on_the_results": {"notes": ["By Löwdin's projections, Sn's valence shell holds 1.21 s and 2.26 p electrons, of which the p orbital along the axis of Vzz holds 0.78 electrons, and the two across it 0.74 each on average. These counts move charge from anions to cations, so they compare only between sites with like neighbours, and to about 0.03 electron. In our tests an imbalance of under 0.2 electron followed the gradient poorly. In a few test crystals an s electron was worth about +3.6 mm/s of shift, and a p electron −0.4.", "The remaining notes are on the crystal's structure and ground state.", "In r²SCAN+rVV10, a gap as narrow as this crystal's is often half the real one, or less."]}, "run_times": {"this_property": ["r²SCAN+rVV10 single point with electric field gradients (26 atoms, 48 k-points): 21 s on 16 vCPUs (AMD EPYC).", "r²SCAN+rVV10 single point (26 atoms, 48 k-points): 29 s on 16 vCPUs (AMD EPYC).", "Together these used 13 vCPU-minutes."]}}